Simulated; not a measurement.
{"series": "Defects on As's site in GaAs, at a charge of +1, as scatterers of heat", "what_changes": "the guest", "about": "These values are gathered from the members' own records, and the series may have further members that aren't given here. A pair of members is compared in the methods that have both. The methods disagree on it if two put it in opposite orders, each by more than any stated margin, and it's otherwise too close to tell if one is within that margin. Signs are counted likewise. A percentage is null where the mean size is within the margin. Agreement between methods doesn't show that they're right.", "quantities": [{"quantity": "the thermal resistivity that 1e20 defects per cm³ add at 300 K, in m K/kW", "methods_and_checks": ["Each value is from VASP's force constants in that method, our T-matrix for one defect, and phono3py's Boltzmann equation, with our own sum over the three lowest branches. HSE06 and PBEsol take part of their force constants from r²SCAN, so the three aren't independent. Scattering by free carriers is left out, and for dopants that give them the measured added resistivity is typically four times r²SCAN's. For other impurities r²SCAN's is typically off by a factor of 1.6, either way. Both missed our pass mark of 1.5. Defects nearly always lower the conductivity, so the tally of signs says little here."], "members": [{"member": "a vacancy", "r²SCAN": 36.0, "HSE06": 35.0, "PBEsol": 41.9}, {"member": "O", "r²SCAN": 21.9, "HSE06": 20.1, "PBEsol": 27.0}, {"member": "S", "r²SCAN": 3.86, "HSE06": 3.72, "PBEsol": 3.92}, {"member": "Se", "r²SCAN": 2.54, "HSE06": 2.5, "PBEsol": 2.59}, {"member": "Sn", "note": "It's rough in every method, for a reason that its own record gives.", "r²SCAN": 16.2, "HSE06": 16.7, "PBEsol": 17.3}, {"member": "Te", "r²SCAN": 7.05, "HSE06": 6.98, "PBEsol": 8.26}], "agreement": {"all methods": {"on_each_member's_sign": {"agree": 6, "disagree": 0}, "on_each_pair's_order": {"agree": 15, "disagree": 0}}, "HSE06 against r²SCAN": {"on_each_member's_sign": {"agree": 6, "disagree": 0}, "on_each_pair's_order": {"agree": 15, "disagree": 0}, "mean_difference": -0.425, "mean_absolute_difference_as_percent_of_the_mean_size": 4.1, "mean_absolute_difference_in_changes_between_members_as_percent_of_their_mean_size": 6.3}, "PBEsol against r²SCAN": {"on_each_member's_sign": {"agree": 6, "disagree": 0}, "on_each_pair's_order": {"agree": 15, "disagree": 0}, "mean_difference": 2.24, "mean_absolute_difference_as_percent_of_the_mean_size": 15.3, "mean_absolute_difference_in_changes_between_members_as_percent_of_their_mean_size": 19.3}}}, {"quantity": "the fall in the conductivity, as a mean over directions, at 300 K with 1e20 defects per cm³, in per cent", "methods_and_checks": ["Each value is from VASP's force constants in that method, our T-matrix for one defect, and phono3py's Boltzmann equation, with our own sum over the three lowest branches. HSE06 and PBEsol take part of their force constants from r²SCAN, so the three aren't independent. Scattering by free carriers is left out, and for dopants that give them the measured added resistivity is typically four times r²SCAN's. For other impurities r²SCAN's is typically off by a factor of 1.6, either way. Both missed our pass mark of 1.5. Defects nearly always lower the conductivity, so the tally of signs says little here."], "members": [{"member": "a vacancy", "r²SCAN": 60.9, "HSE06": 62.1, "PBEsol": 60.7}, {"member": "O", "r²SCAN": 48.6, "HSE06": 48.5, "PBEsol": 49.9}, {"member": "S", "r²SCAN": 14.3, "HSE06": 14.9, "PBEsol": 12.6}, {"member": "Se", "r²SCAN": 9.9, "HSE06": 10.5, "PBEsol": 8.7}, {"member": "Sn", "note": "It's rough in every method, for a reason that its own record gives.", "r²SCAN": 41.2, "HSE06": 43.9, "PBEsol": 39.0}, {"member": "Te", "r²SCAN": 23.3, "HSE06": 24.7, "PBEsol": 23.4}], "agreement": {"margin": 1.0, "all methods": {"on_each_member's_sign": {"agree": 6, "disagree": 0}, "on_each_pair's_order": {"agree": 15, "disagree": 0}}, "HSE06 against r²SCAN": {"on_each_member's_sign": {"agree": 6, "disagree": 0}, "on_each_pair's_order": {"agree": 15, "disagree": 0}, "mean_difference": 1.07, "mean_absolute_difference_as_percent_of_the_mean_size": 3.3, "mean_absolute_difference_in_changes_between_members_as_percent_of_their_mean_size": 4.5}, "PBEsol against r²SCAN": {"on_each_member's_sign": {"agree": 6, "disagree": 0}, "on_each_pair's_order": {"agree": 15, "disagree": 0}, "mean_difference": -0.65, "mean_absolute_difference_as_percent_of_the_mean_size": 3.4, "mean_absolute_difference_in_changes_between_members_as_percent_of_their_mean_size": 6.4}}}, {"quantity": "the guest's mean stiffness against being moved alone, as a change in per cent from that of the atom that it replaces", "methods_and_checks": ["Each value is from VASP's force constants in that method, our T-matrix for one defect, and phono3py's Boltzmann equation, with our own sum over the three lowest branches. HSE06 and PBEsol take part of their force constants from r²SCAN, so the three aren't independent. Scattering by free carriers is left out, and for dopants that give them the measured added resistivity is typically four times r²SCAN's. For other impurities r²SCAN's is typically off by a factor of 1.6, either way. Both missed our pass mark of 1.5."], "members": [{"member": "O", "r²SCAN": -32.0, "HSE06": -31.0, "PBEsol": -30.0}, {"member": "S", "r²SCAN": -40.0, "HSE06": -40.0, "PBEsol": -39.0}, {"member": "Se", "r²SCAN": -35.0, "HSE06": -35.0, "PBEsol": -34.0}, {"member": "Sn", "note": "It's rough in every method, for a reason that its own record gives.", "r²SCAN": -21.0, "HSE06": -29.0, "PBEsol": -16.0}, {"member": "Te", "r²SCAN": -25.0, "HSE06": -26.0, "PBEsol": -26.0}], "agreement": {"margin": 2.0, "all methods": {"on_each_member's_sign": {"agree": 5, "disagree": 0}, "on_each_pair's_order": {"agree": 8, "disagree": 1, "too_close_to_tell": 1}}, "HSE06 against r²SCAN": {"on_each_member's_sign": {"agree": 5, "disagree": 0}, "on_each_pair's_order": {"agree": 8, "disagree": 1, "too_close_to_tell": 1}, "mean_difference": -1.6, "mean_absolute_difference_as_percent_of_the_mean_size": 6.5, "mean_absolute_difference_in_changes_between_members_as_percent_of_their_mean_size": 39.6}, "PBEsol against r²SCAN": {"on_each_member's_sign": {"agree": 5, "disagree": 0}, "on_each_pair's_order": {"agree": 10, "disagree": 0}, "mean_difference": 1.6, "mean_absolute_difference_as_percent_of_the_mean_size": 6.5, "mean_absolute_difference_in_changes_between_members_as_percent_of_their_mean_size": 27.1}}}]}